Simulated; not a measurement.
{"formula": "Ba5P3H", "space_group": "P6_3/mcm", "property": "relaxed structure and formation energy", "method": {"name": "r²SCAN+rVV10", "program": "dft"}, "notes": ["A learned potential took the relaxation's first steps, and DFT finished it. No distortion of lower symmetry was looked for, except any that an order of spins or orbitals brings, so the crystal may be unstable against one.", "The hull is built from a list of measured and predicted phases of these elements, in the same method. Most of those were relaxed by a learned potential and then loosely by DFT, which in a few left the potential's cell as it was.", "A label such as Ba1 counts that element's sites, in the structure's order.", "The formation energy is relative to bcc Ba, black P (measured enthalpies usually start from red P or else from white P, which lies higher) and H₂ molecules.", "Our list of phases has no other structure of this formula, so none was compared."], "caution": "Some of these results are doubtful; see the notes after them.", "structure": {"cell": {"a": 9.232, "c": 7.419}, "sites": [["Ba", "4d", "1/3", "2/3", 0], ["Ba", "6g", 0.2522, 0, 0.25], ["P", "6g", 0.6062, 0, 0.25], ["H", "2b", 0, 0, 0]], "relaxed_in": "r²SCAN+rVV10", "before_relaxation": {"source": "a guess, made by putting other elements into another crystal's structure, and relaxing or resizing it with learned potentials", "space_group": "P6_3/mcm", "cell": {"a": 9.272, "c": 7.441}, "sites": [["Ba", "4d", "1/3", "2/3", 0], ["Ba", "6g", 0.2531, 0, 0.25], ["P", "6g", 0.6082, 0, 0.25], ["H", "2b", 0, 0, 0]]}}, "values": {"formation_energy_eV_per_atom": -1.187, "energy_above_hull_meV_per_atom": 0, "cohesive_energy_eV_per_atom": 3.87, "band_gap_eV": 0.98, "gap_is_direct": true, "least_direct_gap_eV": 0.98, "density_g_per_cm3": 4.73, "volume_Å3_per_atom": 30.42, "magnetic_order": "none", "dimensions_of_bonding": 3, "is_polar": false, "nearest_neighbours_Å": {"Ba–H": 2.98, "Ba–P": 3.19}, "neighbours": {"Ba1": "6 P at 3.39 Å [BaP₆ octahedron, angles 76 to 100°]", "Ba2": "2 H at 2.98 Å and 5 P (2 at 3.19, 1 at 3.27 and 2 at 3.93 Å) [distorted BaH₂P₅ pentagonal bipyramid]", "P": "9 Ba (7 at 3.19 to 3.39 and 2 at 3.93 Å)", "H": "6 Ba at 2.98 Å"}, "shortest_distances_of_other_pairs_Å": {"Ba–Ba": 3.71}, "lowest_mixture_of_other_formulas": [{"formula": "Ba8P5H", "space_group": "I-4", "share_of_atoms": 0.778, "formation_energy_eV_per_atom": -1.206, "structure_is_from": "Alexandria"}, {"formula": "Ba2PH", "space_group": "P2_1/c", "share_of_atoms": 0.222, "formation_energy_eV_per_atom": -1.046, "structure_is_by_analogy": true}], "energy_above_that_mixture_meV_per_atom": -17}, "notes_on_the_results": {"notes": ["Through its 6 P, Ba1 shares faces with 8 Ba, edges with 3 Ba, and corners with 18 Ba (Ba–P–Ba 128 to 146°). Through its 5 P and 2 H, Ba2 shares faces with 10 Ba, edges with 2 Ba, and corners with 16 Ba.", "The relaxed crystal is itself among the listed phases, one built by analogy with a form of Ca₅P₃H.", "No moments survive from a start with parallel spins.", "The band gap is direct, at Γ.", "At its size, the gap in r²SCAN+rVV10 is typically 20 to 40% too narrow, by our tests, and can be under half the real one."], "on_the_method": {"known_error": "On compounds with a large volume per atom in our tests, it missed measured formation enthalpies by 0.06 eV per atom and volumes by 1.7% on average. Its competing phases and elements may have used any of our builds. Put on one zero, their energies agreed within 0.13 meV per atom in nine of ten, but about one magnetic run in fifty ended in another state."}}, "run_times": {"relaxation_and_ground_state": ["The learned potential PET-MAD, first guess at the structure, which DFT may not use (18 atoms): 16 s on 4 vCPUs (AMD EPYC).", "r²SCAN+rVV10 single point (18 atoms, 3×3×3 k-mesh, spin-polarised): 33 s on 4 vCPUs (Intel Xeon).", "r²SCAN+rVV10 relaxation, 2 runs (18 atoms): 5 s (80 k-points, 2 steps) and 9 s (4×4×4 k-mesh, 5 steps) on 16 vCPUs (AMD EPYC).", "r²SCAN+rVV10 single point with band energies (18 atoms, 80 k-points, bands at 35 k-points): 8 s on 16 vCPUs (AMD EPYC).", "r²SCAN+rVV10 single point with band energies (18 atoms, 80 k-points, bands at 3 k-points): 18 s on 4 vCPUs (Intel Xeon).", "Together these used 10 vCPU-minutes."]}}